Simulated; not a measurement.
{"formula": "K2ZrGe2O7", "space_group": "C2/c", "property": "point defect", "of": {"defect": "N on O's site", "site": ["O", "4e", 0, 0.1391, 0.25]}, "method": {"name": "DD-RSH-CAM supercell at one k-point, with the atoms held where r²SCAN left them after a search in PBEsol, and corrected for its size", "program": "VASP 6.6.1, with our DFT code for the band gap and the permittivities, and pydefect 0.10.1 for the correction", "known_error": "Four deep acceptors' levels were 0.4 to 1.2 eV deeper than measured."}, "notes": ["The remaining notes are on the crystal's structure and ground state.", "The gap in r²SCAN is typically 20 to 30% too narrow, by our tests."], "caution": "Some of these results are doubtful; see the notes after them.", "values": {"host_band_gap_eV": 7.96, "stable_charges": [3, 0, -1], "further_charges_may_be_stable": true, "transition_levels": [{"charges": "+3/0", "above_valence_band_eV": 2.94, "below_conduction_band_eV": 5.02}, {"charges": "0/-1", "above_valence_band_eV": 4.03, "below_conduction_band_eV": 3.92}]}, "structure": {"cell": {"a": 9.992, "b": 5.56, "c": 12.964, "beta": 105.21}, "sites": [["K", "8f", 0.1502, 0.2088, 0.6795], ["Zr", "4c", 0.25, 0.25, 0], ["Ge", "8f", 0.0363, 0.2811, 0.3781], ["O", "4e", 0, 0.1391, 0.25], ["O", "8f", 0.1221, 0.4488, 0.8716], ["O", "8f", 0.1268, 0.3404, 0.1022], ["O", "8f", 0.1319, 0.0599, 0.4587]], "relaxed_in": "r²SCAN", "starting_structure": "a measured one from the Crystallography Open Database"}, "ground_state": {"method": "r²SCAN", "program": "our DFT code", "energy_above_hull_meV_per_atom": 0, "magnetic_order": "none"}, "notes_on_the_results": {"notes": ["Charges from +3 to −1 were calculated, in a supercell of 72 atoms whose images lie 9.7 Å apart. There, at one mean-value k-point, away from Γ, VASP relaxed 22 defect structures with PBEsol, and then, with r²SCAN, the best at each charge that the defect held. A relaxation stops, often at its first step in the second functional, once it is predicted to gain under 4 meV more in the first or 8 meV in the second, and that gain is counted. One that runs out of steps may have up to 50 meV left. The size correction (after Kumagai and Oba) uses a static permittivity of 10.4 to 13.9 by axis. Of three sites it is on the one that is lowest at a charge of −1, by 0.55 and 0.64 eV in PBEsol. Its other charges were started only there, and on another site its levels may differ. Of the four sites that O has, only three were calculated.", "VASP then ran DD-RSH-CAM on five of the defect's structures and on the perfect cell, with the atoms held. Those are the states that were stable in r²SCAN or might become so, and the hybrid hasn't tested any other charge. The valence-band top is the perfect cell's highest level, moved by r²SCAN's step from its k-point to the true top, and the gap of 8.0 eV is DD-RSH-CAM's by our DFT code. DD-RSH-CAM's share of exact exchange falls from 100% at short range to 31% at long range, which is the inverse of the crystal's electronic permittivity, and is half way between at 0.3 Å. Where a band edge is made of d levels whose shell isn't full, DD-RSH-CAM's gap can be far too wide: by 1 to 3 eV in the monoxides from MnO to NiO (Liu et al., 2020, J. Phys.: Condens. Matter 32, 015502). In our tests it is 0.7 eV too wide in TiO₂, whose shell is empty, and in LiCoO₂, whose cobalt has no moment, it is 6.5 eV where HSE06 gives 4.2.", "As the Fermi level rises through the gap, the defect's charge goes from +3 to 0, then −1. (+3/0) lies 2.94 eV above the valence-band top and 5.02 eV below the conduction-band bottom. It takes more than one electron at once (negative U), and there the charge +2 lies 0.13 eV higher and +1 lies 0.54 eV higher. (0/−1) lies 4.03 eV above the valence-band top and 3.92 eV below the conduction-band bottom.", "Counting from the valence-band top, the study from r²SCAN's energies, in HSE06's gap of 5.9 eV, has (+3/0) at 1.56 eV; (0/−1) at 2.36 eV. That puts (+3/0) 4.38 eV and (0/−1) 3.58 eV below HSE06's conduction-band bottom.", "At a charge of −1, it has 2 Ge at 1.77 Å, where O had 2 Ge at 1.79 Å. At a charge of 0, with one unpaired electron and 83% of the atoms' spin on one N, it has 2 Ge at 1.86 Å and 2 K at 2.75 Å, where O had 2 Ge at 1.79 Å and 2 K at 2.75 Å. At a charge of +3, it has 1 O at 1.22 Å and 1 Ge at 1.92 Å, where O had 2 Ge at 1.79 Å (of which 1 Ge is now 4.51 Å away), and lies 2.0 Å off the site, and 2 Ge atoms have moved 0.9 to 1.1 Å away from the defect's site.", "At a charge of +3, DD-RSH-CAM leaves a force of 2.2 eV/Å, net of any in the perfect cell, on an atom, so that state might gain up to some tenths of an eV by relaxing.", "No charge more positive than +3 was calculated, though it may reach one, so a level may be missing. At a charge of +3 it has moved so far that it is really an interstitial beside a vacancy. Only the nearest neighbours are listed, so longer bonds may be left out."]}, "run_times": {"this_property": ["Our DFT code, r²SCAN DFPT permittivity and Born charges with their ground state (24 atoms, 32 k-points, further k-points of its own for the field's response): 30 s on 16 vCPUs (Intel Xeon).", "Our DFT code, RPA@r²SCAN dielectric matrix at one q-point with its ground state (24 atoms, 3 k-points, 1,449 empty bands, 150 eV screening cutoff): 48 s on 16 vCPUs (Intel Xeon).", "Our DFT code, DD-RSH-CAM single point (24 atoms, 15 k-points): 63 s on 16 vCPUs (Intel Xeon).", "Our DFT code, DD-RSH-CAM's screened stand-in single point with band energies (24 atoms, 15 k-points, bands at 2 k-points): 93 s on 16 vCPUs (Intel Xeon).", "Our DFT code, r²SCAN single point (24 atoms, 32 k-points): 12 s on 4 vCPUs (AMD EPYC).", "Our DFT code, HSE06 single point with band energies (24 atoms, 15 k-points, bands at 2 k-points): 73 s on 16 vCPUs (Intel Xeon).", "Our DFT code, r²SCAN single point with band energies (24 atoms, 54 k-points, bands at 4 k-points): 30 s on 4 vCPUs (Intel Xeon).", "Our DFT code, r²SCAN DFPT Γ-point phonons, permittivity and Born charges with their ground state (24 atoms, 32 k-points, further k-points of its own for the field's response): 41 s on 16 vCPUs (AMD EPYC).", "pydefect, finite-size charge corrections, 28 runs: 2 to 3 s each on 4 vCPUs, summing to 60 s.", "Its runs, timed or not, include those on the perfect crystal, and the semilocal search for the defect's structures."]}}